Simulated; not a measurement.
{"material": "amorphous MgZrO₃ on 4H-SiC", "family": "amorphous insulators on GaN and silicon carbide", "design": {"channel": "4H-SiC", "host": "Mg", "guest": "Zr", "share": 0.5, "nitrogen": 0}, "what": "band alignment of amorphous MgZrO₃ on 4H-SiC(0001)", "method": "The line-up is the mean of 10 stacks in r²SCAN, and the insulator's edges are the median of 6 vibrating cells in dielectric-dependent PBE0. All were quenched with the learned potential PET-MAD. The channel's edges are HSE06's, with spin–orbit coupling. The code is our DFT code, but for the channel's lattice and spin–orbit shift and the permittivity, which are VASP's. The interfaces are abrupt, with no interlayer. A stack has a gap if r²SCAN gives it over 0.3 eV at its one k-point. The others are averaged in, and the barriers are unsound if they are the majority. The optical permittivity is from r²SCAN in VASP.", "check_against_measurements": {"summary": "Barriers for holes were compared with 18 photoemission values from three groups, mostly of simple oxides on GaN. A change of insulator within one group's values was 0.63 eV off, against 1.03 eV for predicting no change, but among the metal oxides alone it was hardly better than predicting no change. Barriers for electrons failed the same check (1.6 eV off, no better than no change), and oxynitrides, the interface's own dipole and the other properties are unchecked.", "properties": {"barrier for holes": {"bar": "missed, with an error in a change of 0.63 eV, where 0.5 was allowed and predicting no change gives 1.03", "least_change_taken_as_resolved": "0.65 eV"}}, "failed": {"barrier for electrons": "an error in a change of 1.63 eV, against a bar of 0.50 and 1.60 for predicting no change"}}, "caveats": ["The hybrid's gaps of these glasses can miss those of real films by about 2 eV either way. Silica's is 9.9 eV against a measured 8.9 (Afanas'ev and Stesmans, 2000), and MgO's barriers on GaN are 2.3 eV for holes and 0.1 for electrons, against a measured 1.2 and 2.8 (Supardan and colleagues, 2019)."], "caution": "Some of these results are doubtful; see the notes after them.", "percent_of_stacks_with_a_gap": 100.0, "channel_gap_ev": 3.137, "values": {"electron_barrier_ev": 0.453, "hole_barrier_ev": 2.373, "insulator_gap_ev": 5.963, "density_g_cm3": 4.395, "optical_permittivity": 3.787}, "standard_errors_of_sampling": {"electron_barrier_ev": 0.102, "hole_barrier_ev": 0.082, "insulator_gap_ev": 0.078, "density_g_cm3": 0.044, "optical_permittivity": 0.039}, "definitions": "The barrier for holes is the channel's valence edge less the insulator's, and that for electrons is the insulator's conduction edge less the channel's. By our own rule, the glass's valence edge passes over one filled level for every 20 anions, which in oxides usually puts it 0.2 to 0.7 eV under the highest, and with nitrogen can put it further. Its conduction edge passes over up to as many empty levels that are spread over fewer than ten atoms.", "notes_on_the_results": {"known_limit": "Against 12 measured cases on GaN and SiC, ten of this method's conduction edges were within about 0.8 eV, as often high as low. MgO's was about 3 eV too low, and that of an oxide of Al and Ti 1.5 eV too high. So a change in the barrier for electrons between insulators was no better than predicting none. "}, "run_times": ["r²SCAN and HSE06 on the channel's crystal in our DFT code (8 atoms): 8 s on 16 vCPUs (Intel Xeon).", "melt, quench and vibrations of the glass with PET-MAD, 6 runs (110 atoms): 1,913 to 2,056 s each on 4 vCPUs (AMD EPYC).", "r²SCAN relaxation of the glass in our DFT code, 6 runs (110 atoms): 125 to 583 s each on 16 vCPUs (AMD EPYC).", "levels of the glass in our DFT code, once with HSE06 and twice with dielectric-dependent PBE0, 6 runs (110 atoms): 225 to 669 s each on 16 vCPUs (AMD EPYC).", "melt and quench of the insulator on the channel with PET-MAD, 10 runs (285 atoms): 1,089 to 1,690 s each on 16 vCPUs (AMD EPYC, Intel Xeon).", "r²SCAN relaxation of the stack in our DFT code, 10 runs (381 atoms): 170 to 395 s each on 16 vCPUs (AMD EPYC, Intel Xeon)."]}